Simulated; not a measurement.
{"formula": "Cs2DyErSe4", "space_group": "P-3m1", "property": "effective masses", "method": {"name": "r²SCAN+rVV10 without spin–orbit coupling or phonons, as the bare bands' conductivity masses, averaged over each edge's carriers at 300 K", "program": "Our DFT code and BoltzTraP2 26.3.1", "known_error": "We have no test with 4f electrons in the core, and in our tests against HSE06 with spin–orbit coupling, r²SCAN's mean masses were 8% off for the electrons of 12 semiconductors and 13% off for the holes of nine, which were mostly too light."}, "notes": ["A carrier's mass is the harmonic mean over directions.", "The distance to the next band is the least at one k-point, among the states within 0.1 eV of the edge.", "Real 4f levels, which are left out, can lie within the gap, and then take the place of a band edge.", "Spin–orbit coupling splits a degenerate valence top, and can make the holes' density-of-states mass lighter.", "Values are capped at 50 mₑ. A heavier mass is only rough, and the interpolation's noise can make it far too light.", "The remaining notes are on the crystal's structure and ground state.", "Dy and Er are calculated as trivalent, with their 4f electrons held in the core, so those moments and levels are left out. Their PAW files are pslibrary's, regenerated with an added f projector that was set by agreement with VASP.", "The gap in r²SCAN+rVV10 is usually too narrow, but the 4f levels that are left out, above all Pr's and Tb's, can really lie inside a wide gap, and make the real one narrower still."], "values": {"electron_mass_mₑ": 0.48, "electron_masses_by_direction_mₑ": {"in the ab plane": 0.45, "along c": 0.55}, "electron_density_of_states_mass_mₑ": 1.1, "effective_density_of_conduction_states_at_300_K_per_cm3": 3e+19, "conduction_bottom_at": "M", "distance_to_the_next_conduction_band_eV": 0.3, "hole_mass_mₑ": 0.9, "hole_masses_by_direction_mₑ": {"in the ab plane": 0.6, "along c": "over 50"}, "hole_density_of_states_mass_mₑ": 3.1, "effective_density_of_valence_states_at_300_K_per_cm3": 1.4e+20, "valence_top_at": "Γ", "distance_to_the_next_valence_band_eV": 0.0}, "structure": {"cell": {"a": 4.182, "c": 16.585}, "sites": [["Cs", "2d", "1/3", "2/3", 0.2508], ["Dy", "1a", 0, 0, 0], ["Er", "1b", 0, 0, 0.5], ["Se", "2d", "1/3", "2/3", 0.5922], ["Se", "2d", "1/3", "2/3", 0.906]], "relaxed_in": "r²SCAN+rVV10", "starting_structure": "a calculated one from the Open Quantum Materials Database"}, "ground_state": {"method": "r²SCAN+rVV10", "program": "our DFT code", "energy_above_hull_meV_per_atom": 0, "magnetic_order_without_4f_moments": "none"}, "notes_on_the_results": {"notes": ["Holes, whose edge lies at Γ: 0.60 mₑ in the ab plane and 110 along c, with a harmonic mean of 0.90. Their density-of-states mass, with all bands and valleys, is 3.07 mₑ. Two bands meet at the edge, to within 5 meV."]}, "run_times": {"this_property": ["Our DFT code, r²SCAN+rVV10 single point with band energies, 2 runs (8 atoms, 36 k-points): 14 s (bands at 36 k-points) and 19 s (bands at 14 k-points) on 4 vCPUs (Intel Xeon).", "Our DFT code, r²SCAN+rVV10 single point with band energies, 4 runs (8 atoms, 36 k-points): from 10 s (bands at 155 k-points) to 18 s (bands at 320 k-points) on 16 vCPUs (Intel Xeon), summing to 55 s.", "BoltzTraP2, band interpolation and Boltzmann transport (8 atoms, 7 bands, 406 irreducible k-points): 31 s on 4 vCPUs (AMD EPYC).", "Together these used 19 vCPU-minutes."]}}